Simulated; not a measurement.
{"step": "HCN* → CH* + N*", "face": "IrSi(011)", "about": "Part of a network of reactions for the thermal atomic layer deposition of IrSi on itself. The slab was cut from the crystal at rev-vdW-DF2's lattice (a = 5.556, b = 3.295, c = 6.265 Å), and is 7.4 Å thick, with its lowest 50% of atoms held and Si outermost. In rev-vdW-DF2 it had the lowest surface energy, by only 1 to 3%, of 38 endings of 9 low-index faces that aren't polar, each in its smallest cell, at chemical potentials midway between those of the film's equilibria with its two neighbouring solids. In rev-vdW-DF2's tests of this slab with Cl, CO and an adatom, a finer k-mesh than the energies' moved an energy of adsorption by up to 0.03 eV (1.6%), and more held layers by 0.07 eV (4.1%), where the percentages are of those energies' mean size.", "method": "Plane-wave PAW DFT in our DFT code. rev-vdW-DF2 made the structures and vibrations, from starts that learned potentials proposed, and r²SCAN+rVV10, optB88-vdW and RPBE are single points on those structures. optB88-vdW is close kin to rev-vdW-DF2, so their agreement shows little, and RPBE has no dispersion, so it binds large fragments too weakly. A star marks what is adsorbed. Each fragment is alone in its cell on a clean face, where a film that grows is crowded and rough. Energies are electronic, with no zero-point energy unless they say so. The slab is Ir48Si48, with its lowest 48 atoms held, in a cell of 1.57 nm² by 22.5 Å, with a dipole correction. Its k-mesh is 2×2 shifted for structures and 2×2 shifted for energies, which are extrapolated from a Gaussian smearing of 0.2 eV. Each energy had a search for lower electronic states. rev-vdW-DF2's also tested for a magnet, and the other methods have spin only where it found one. Wavenumbers are with the slab held still, so by the reduced mass the stretch of a bond to one of its atoms is too low, by up to about half where that atom is much the lighter. Reactants and products are each at their lowest found, and apart, from runs that aren't among those timed here. Free molecules and solids were relaxed in rev-vdW-DF2 too, in cells and meshes of their own, and each method has one cutoff for them and the slab. Atoms count as bonded within 1.22 times the sum of their covalent radii plus 0.1 Å, and hollows of different stacking aren't told apart.", "search": "The learned potential PET-MAD began 18 scans and 40 guesses with the bonds half made, and refined the lowest, which it also tried at 24 other places. Another learned potential climbed from 32 copies of the lowest tops. DFT tried 3 of the lowest paths, and a lower one may exist. Moves between sites and conformers are taken to be faster than the step. One calculator jumped between all these structures, which is the likely cause of any warning on its trajectory's energy.", "known_errors": ["Against 15 barriers of small molecules on Ru, Rh, Ir and NiAl, derived from measurements (three are those of functionals that match molecular beams, one of them RPBE), the mean absolute error was 0.41 eV (46% of the mean size) in rev-vdW-DF2, 0.50 (55%) in r²SCAN+rVV10, 0.35 (39%) in optB88-vdW and 0.16 (18%) in RPBE. On average rev-vdW-DF2 put the 7 from the gas 0.56 eV (77%) too low, the 5 splittings on the surface 0.29 eV (31%) too low and the 3 recombinations 0.28 eV (22%) too high. In rev-vdW-DF2, 29 differences between them of over 0.2 eV (0.87 on average) were 58% off, and 86% had the right sign. So rev-vdW-DF2 missed our pass mark (0.2 eV and 25%, with differences under 50% off and 85% right in sign). RPBE met it. Trends between faces are barely tested. No measured case had a halogen, a precursor or a large ligand, or was on Mo or a silicide.", "A random 162 steps were searched again on PET-MAD alone, about three times as hard and from another seed. In rev-vdW-DF2 its top was over 0.1 eV lower (about 14% of a typical barrier) in 24, and that much higher in 11. Only 10 of the lower ones were converged saddles that lead to the products, and those were at most 0.5 eV lower.", "As a test of the program alone, VASP made r²SCAN+rVV10 single points on the same structures for 1099 steps of smaller fragments without spin. Its barriers differed from our DFT code's by a mean 0.004 eV (0.6% of their mean size), and by at most 0.03."], "outcome": "The top is a saddle that was converged on DFT's forces, with a negative curvature along its mode. DFT relaxations from its two sides gave the structures before and after it. Those could stop at 0.05 eV/Å, so either may be a shelf and no true minimum.", "top_above_the_reactants_eV": {"rev-vdW-DF2": 2.3, "r²SCAN+rVV10": 2.47, "optB88-vdW": 2.29, "RPBE": 2.45, "range": "0.18 eV, 8% of their mean size (0.18 eV without RPBE)"}, "top_above_the_free_molecule_eV": {"rev-vdW-DF2": 1.01, "r²SCAN+rVV10": 0.9, "optB88-vdW": 1.14, "RPBE": 1.77, "range": "0.87 eV, 72% of their mean size (0.24 eV without RPBE)", "signs": "agree"}, "reaction_energy_eV": {"rev-vdW-DF2": 1.47, "r²SCAN+rVV10": 1.64, "optB88-vdW": 1.43, "RPBE": 1.65, "range": "0.22 eV, 14% of their mean size (0.21 eV without RPBE)", "signs": "agree"}, "rates": {"about": "By transition-state theory, at kT/h over the highest in free energy of the top and the two sides, with no tunnelling, diffusion or count of equivalent paths. Where two fragments meet, a constant is per site, and is to be multiplied by both coverages. The adsorbate's atoms vibrate harmonically on a rigid slab, with imaginary modes and those under 50 cm⁻¹ raised to that, which understates the entropy of what is loosely bound.", "°C": [200, 300, 400], "forward": {"rev-vdW-DF2_zero_point_change_to_the_top_eV": -0.06, "rev-vdW-DF2_prefactor_over_the_top_at_300_°C_per_s": "4.2e+12", "log10_rate_constant_per_s": {"rev-vdW-DF2": [-11.3, -7.1, -4.1], "r²SCAN+rVV10": [-13.1, -8.6, -5.4], "optB88-vdW": [-11.2, -7.0, -4.1], "RPBE": [-12.9, -8.4, -5.2], "range": [1.9, 1.6, 1.3], "range_without_RPBE": [1.9, 1.6, 1.3]}}, "backward": {"rev-vdW-DF2_zero_point_change_to_the_top_eV": -0.02, "rev-vdW-DF2_prefactor_over_the_top_at_300_°C_per_s": "9.1e+12", "log10_rate_constant_per_s": {"rev-vdW-DF2": [4.3, 5.8, 6.9], "r²SCAN+rVV10": [4.2, 5.8, 6.9], "optB88-vdW": [3.9, 5.5, 6.7], "RPBE": [4.6, 6.1, 7.1], "range": [0.7, 0.6, 0.4], "range_without_RPBE": [0.4, 0.3, 0.2]}}, "from_the_gas": {"about": "Of an ideal gas that is trapped at every collision, and then either leaves or takes this step, on 15 sites a nm².", "collisions_per_site_and_s_at_10_Pa": [16000.0, 14000.0, 13000.0], "log10_chance_per_collision": {"rev-vdW-DF2": [-15.1, -13.2, -11.8], "r²SCAN+rVV10": [-14.0, -12.3, -11.0], "optB88-vdW": [-16.5, -14.3, -12.8], "RPBE": [-23.2, -19.9, -17.5], "range": [9.2, 7.6, 6.5], "range_without_RPBE": [2.5, 2.0, 1.8]}}}, "in_rev-vdW-DF2": {"apart": {"HCN*": "C to 1 Ir and 1 Si; N to 1 Si", "CH*": "C to 2 Ir and 1 Si", "N*": "N to 2 Ir and 1 Si"}, "along_the_path": {"before": {"eV_against_the_top_on_the_structures_mesh": -1.11, "parting_C1–N3_Å": 1.42, "bonded": "C to 1 Ir and 1 Si; N to 1 Ir and 1 Si"}, "top": {"eV_against_the_top_on_the_structures_mesh": 0.0, "parting_C1–N3_Å": 1.93, "bonded": "C to 2 Ir and 1 Si; N to 2 Ir and 1 Si"}, "after": {"eV_against_the_top_on_the_structures_mesh": -0.46, "parting_C1–N3_Å": 2.54, "bonded": "C to 2 Ir and 1 Si; N to 2 Ir and 1 Si"}}, "at_the_top": {"bonds_to_the_slab_Å": {"C1–Si(s)": [1.85], "C1–Ir(s)": [2.06, 2.45], "N3–Si(s)": [1.72], "N3–Ir(s)": [2.18, 2.18]}, "own_bonds_Å": {"C1–H2": 1.09}, "bader_charge_e": -1.95, "bader_charges_e": {"C1": -0.77, "H2": 0.1, "N3": -1.28}, "work_function_eV": {"clean": 4.95, "with_it": 4.88}, "d_band_centre_of_the_bonded_atoms_when_clean_eV": -2.12, "largest_move_of_a_slab_atom_Å": 0.54, "wavenumbers_cm-1": "453i 285 398 511 609 614 796 914 3078", "structure_Å": "C1 0.00 0.00 0.83; H2 -0.55 0.48 1.65; N3 -0.37 -1.89 0.90; Ir(s) -0.91 -0.73 -0.86; Ir(s) 0.62 1.83 -0.68; Si(s) 1.75 -0.40 0.39; Ir(s) 1.16 -2.57 -0.48; Si(s) -1.30 -3.13 0.14"}}, "notes": ["No barrier was sought between the gas and its adsorbed state."], "run_times": ["a search for a fragment's poses with the learned potential PET-MAD (99 atoms): 166 s on 16 vCPUs (AMD EPYC).", "a search for a step's saddles with the learned potential PET-MAD (99 atoms): 899 s on 16 vCPUs (Intel Xeon).", "rev-vdW-DF2 search for a saddle and its ends in our DFT code, with the learned potential PET-MAD choosing the steps (99 atoms): 952 s on 16 vCPUs (AMD EPYC).", "rev-vdW-DF2 relaxation of a slab in our DFT code (96 atoms): 55 s on 16 vCPUs (AMD EPYC).", "rev-vdW-DF2 single point on a slab in our DFT code, with a search for lower electronic states, 3 runs (96 to 99 atoms): 24 to 306 s each on 16 vCPUs (AMD EPYC).", "r²SCAN+rVV10 single point on a slab in our DFT code, with a search for lower electronic states, 2 runs (96 to 99 atoms): 126 to 147 s each on 16 vCPUs (AMD EPYC).", "optB88-vdW single point on a slab in our DFT code, with a search for lower electronic states, 2 runs (96 to 99 atoms): 24 to 40 s each on 16 vCPUs (AMD EPYC).", "RPBE single point on a slab in our DFT code, with a search for lower electronic states, 2 runs (96 to 99 atoms): 22 to 27 s each on 16 vCPUs (AMD EPYC).", "searches for saddles and their ends with a learned potential, and not DFT (99 atoms): 16 s on one shared H100.", "rev-vdW-DF2 force constants of an adsorbate by finite differences in our DFT code (99 atoms): 508 s on 16 vCPUs (AMD EPYC)."]}